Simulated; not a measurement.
{"formula": "Zr8NS2", "space_group": "C2/m", "property": "relaxed structure and formation energy", "method": {"name": "r²SCAN", "program": "dft", "known_error": "On compounds other than oxides and halides in our tests, it missed measured formation enthalpies by 0.06 eV per atom and volumes by 1.6% on average. Its competing phases and elements may have used any of our builds. Put on one zero, their energies agreed within 0.13 meV per atom in nine of ten, but about one magnetic run in fifty ended in another state."}, "notes": ["A learned potential took the relaxation's first steps, and DFT finished it. No distortion of lower symmetry was looked for, except any that an order of spins or orbitals brings, so the crystal may be unstable against one.", "The hull is built from a list of measured and predicted phases of these elements, in the same method. Most of those were relaxed by a learned potential and then loosely by DFT, which in a few left the potential's cell as it was.", "In our tests the cohesive energies of 22 transition metals missed by 0.4 eV per atom on average, and a compound carries its elements' errors in proportion.", "The states at the Fermi level are averaged over about 0.1 eV.", "A label such as Zr1 counts that element's sites, in the structure's order.", "The formation energy is relative to ω-Zr (lower in r²SCAN than its usual form), N₂ molecules and orthorhombic S₈.", "Our list of phases has no other structure of this formula, so none was compared."], "structure": {"cell": {"a": 15.055, "b": 3.33, "c": 8.396, "beta": 99.21}, "sites": [["Zr", "4i", 0.0918, 0, 0.5443], ["Zr", "4i", 0.1543, 0, 0.0151], ["Zr", "4i", 0.2865, 0, 0.6745], ["Zr", "4i", 0.4883, 0, 0.8125], ["N", "2a", 0, 0, 0], ["S", "4i", 0.33, 0, 0.2219]], "relaxed_in": "r²SCAN", "before_relaxation": {"source": "a calculated one from the Alexandria database", "space_group": "C2/m", "cell": {"a": 15.059, "b": 3.34, "c": 8.438, "beta": 99.37}, "sites": [["Zr", "4i", 0.0925, 0, 0.549], ["Zr", "4i", 0.1537, 0, 0.014], ["Zr", "4i", 0.2882, 0, 0.6734], ["Zr", "4i", 0.4884, 0, 0.812], ["N", "2a", 0, 0, 0], ["S", "4i", 0.3269, 0, 0.2197]]}}, "values": {"formation_energy_eV_per_atom": -0.993, "energy_above_hull_meV_per_atom": 67, "cohesive_energy_eV_per_atom": 6.1, "band_gap_eV": 0.0, "states_at_fermi_level_per_eV_per_atom": 0.87, "unenhanced_sommerfeld_coefficient_mJ_per_K2_per_mol_of_atoms": 2.04, "density_g_per_cm3": 6.46, "volume_Å3_per_atom": 18.89, "magnetic_order": "none", "dimensions_of_bonding": 3, "is_polar": false, "nearest_neighbours_Å": {"Zr–N": 2.28, "Zr–S": 2.63}, "neighbours": {"Zr1": "2 S at 2.70 Å and 10 Zr at 2.74 to 3.47 Å", "Zr2": "1 N at 2.31 Å, 3 S (2 at 2.63 and 1 at 2.92 Å) and 11 Zr at 3.10 to 3.74 Å", "Zr3": "2 S at 2.66 Å (77° apart) and 11 Zr at 2.96 to 3.74 Å", "Zr4": "2 N at 2.28 Å (94° apart), 1 S at 2.80 Å and 12 Zr at 3.07 to 3.47 Å", "N": "6 Zr (4 at 2.28 and 2 at 2.31 Å) [NZr₆ octahedron, angles 86 to 94°]", "S": "8 Zr at 2.63 to 2.92 Å"}, "lowest_mixture_of_other_formulas": [{"formula": "Zr9S2", "space_group": "I4_1/amd", "share_of_atoms": 0.4, "formation_energy_eV_per_atom": -0.687, "structure_is_from": "the Materials Project"}, {"formula": "Zr2S", "space_group": "Pnnm", "share_of_atoms": 0.327, "formation_energy_eV_per_atom": -1.25, "structure_is_from": "the Materials Project"}, {"formula": "Zr2N", "space_group": "P4_2/mnm", "share_of_atoms": 0.273, "formation_energy_eV_per_atom": -1.38, "structure_is_from": "the Materials Project"}], "energy_above_that_mixture_meV_per_atom": 67}, "notes_on_the_results": {"notes": ["Through their 2 S, Zr1 and Zr3 each share edges with 2 Zr, and corners with 10 Zr (Zr–S–Zr 67 to 149°). Through its 1 N and 3 S, Zr2 shares edges with 6 Zr, and corners with 14 Zr (Zr–S/N–Zr 67 to 180°). Through its 2 N and 1 S, Zr4 shares edges with 3 Zr, and corners with 11 Zr (Zr–N/S–Zr 76 to 180°).", "No lower state came from starting with parallel or opposed spins. The first, coarse run had moments, which died in the relaxation."]}, "run_times": {"relaxation_and_ground_state": ["The learned potential PET-MAD, first guess at the structure, which DFT may not use (11 atoms): 16 s on 4 vCPUs (AMD EPYC).", "r²SCAN single point, 2 runs (11 atoms): 19 s (192 k-points, light settings) and 45 s (60 k-points, spin-polarised) on 4 vCPUs (Intel Xeon).", "r²SCAN single point, 18 runs: from 12 s (11 atoms, 192 k-points, spin-polarised, light settings) to 39 s (22 atoms, 96 k-points, spin-polarised, light settings) on 16 vCPUs (Intel Xeon), summing to 6.0 min.", "r²SCAN relaxation, 2 runs (11 atoms, 192 k-points, spin-polarised, 7 steps): 44 to 46 s each on 16 vCPUs (Intel Xeon).", "r²SCAN single point with band energies (11 atoms, 240 k-points, bands at 320 k-points): 25 s on 16 vCPUs (Intel Xeon).", "Together these used 2.2 vCPU-hours."]}}